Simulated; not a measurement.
{"property": "binding energies and charge levels of a defect pair", "host": "rutile TiO₂", "formula": "TiO2", "space_group": "P4_2/mnm", "defect": "a vacancy of O next to a vacancy of Ti", "symbol": "v_O–v_Ti", "method": "The defects' values and the gaps are calculated by DFT, and not measured. The main ones are the hybrid HSE06's, with r²SCAN's beside them where those were obtained. The program is the DFT code (and for some runs version 0.2.0), a plane-wave PAW code, at 420 eV, with one mean-value k-point in each supercell. In every functional the cell is held at r²SCAN's lattice, and the host's sites and the distances between them are r²SCAN's. At each charge r²SCAN relaxed many starts in the small cell (sites, bonds made or broken, spins and random moves), and the best of those in the main cell. HSE06 then relaxed the best few at the charges that might be stable, with further starts where a carrier might settle on one atom. Charged cells have Kumagai and Oba's correction (Phys. Rev. B 89, 195205), by our own code, with the static permittivity. Band edges are the perfect crystal's in the same functional, a hybrid's from a coarse mesh plus r²SCAN's change to a fine one, and they aren't shifted to the measured gap. As a check of the size, r²SCAN's lowest structures were relaxed again in the large cell. There is no spin–orbit coupling, dispersion term or vibrational energy. Each run's spin is collinear and fixed. Open shells with no net spin were tried only on dangling bonds in a covalent crystal, or where some moments had turned over by themselves. Holes on separate anions were mostly tried only with parallel spins, so their net spin is undecided.", "known_error": "Against 60 measured levels of pairs, most of them in Si and none a deep one in an oxide, this method's HSE06 missed by 0.09 eV on average and by at most 0.42, so close levels or spins may be in the wrong order, and 14 of the 60 came out metastable or at or beyond a band's edge. Against 18 measured binding energies HSE06 missed by 0.21 eV on average and by at most 0.74, nearly always binding too strongly. Other functionals' values weren't checked against measurements. Levels in wide-gap oxides and nitrides are probably less sure, since they move with the share of exact exchange. The large cell moved about 95% of r²SCAN's levels and bindings by 0.09 eV or less, though it tends to move a layered host's further. Searching 61 defects again, with three times the random moves, found a lower state in HSE06 for 5 of them, by 0.2 to 0.5 eV, and at 7 of 183 stable charges.", "definitions": "The two parts are nearest neighbours of their kinds of site, and an interstitial lies beside its partner or on an atom beside it. A binding energy is the separate parts' energy less the pair's, so it's positive where they attract. At a fixed charge the parts share it in the cheapest way that their counted states allow, which may leave a hole (h⁺) or an electron (e⁻) to the crystal. At a given Fermi level each has its own stable charge, and electrons come and go at that level. A neutral defect is the lowest of its neutral state and its charged ones with their carriers given to the crystal, at the band's edge or self-trapped. Each charge has the lowest sites, shape and spin that were found for it, so a level may join states on unlike sites. Levels are thermodynamic. Stable charges, structures and unlabelled values are HSE06's. A level at or just beyond an edge is of a localised state, and may lie inside the real gap, above all where HSE06's is too narrow. Another functional's values are for the same charges, from its own valence band, and may lie outside its own gap. They're left out where no such state was obtained in it, or its lowest isn't counted. A state isn't counted if a carrier has over 30% of its weight spread on the far half of the atoms, so shallow, hydrogen-like levels are missing, and such a donor or acceptor shows as charged across the gap. Nor is one in which the host breaks down at an extreme charge, by joining its anions with more holes than the parts bring or by further atoms leaving their sites, though most that have a milder charge's shape do count, as do most pairs with v_O at +2. Such states weren't searched in full. A state's energy is its cell's less the perfect cell's, with its electrons exchanged at the valence band's top and no reservoir for its atoms. Its nearest atoms are in Å from its middle. An atom's moment is the spin in its share of the cell, which can be a neighbour's dangling bond's. A small v is a vacancy.", "notes_with_values_in_HSE06_unless_they_name_another_method": ["Some of these results are doubtful; see the notes after them."], "band_gap_eV": {"HSE06": 3.38, "r2SCAN": 2.22}, "binding_energies": {"at_fixed_charge": [{"reaction": "v_O(+2) + v_Ti(0) → v_O–v_Ti(+2)", "binding_eV": {"HSE06": 0.24, "r2SCAN": 0.59}}, {"reaction": "v_O(+2) + v_Ti(-1) → v_O–v_Ti(+1)", "binding_eV": {"HSE06": 1.37, "r2SCAN": 1.35, "r2SCAN_in_the_large_cell": 1.3}}, {"reaction": "v_O(+2) + v_Ti(-4) → v_O–v_Ti(-2)", "binding_eV": {"HSE06": 0.98, "r2SCAN": 0.98, "r2SCAN_in_the_large_cell": 1.07}}], "by_fermi_level_in_HSE06": [{"fermi_level": "the host's own trapped hole's", "reaction": "v_O(+2) + v_Ti(0) → v_O–v_Ti(+2)", "doubt": "Undecided, since in HSE06 it would move by -0.9 eV with the rearranged states that aren't counted.", "binding_eV": {"HSE06": 0.24}}, {"fermi_level": "mid-gap", "reaction": "v_O(+2) + v_Ti(-4) → v_O–v_Ti(-2)", "binding_eV": {"HSE06": 0.98}}, {"fermi_level": "the host's own trapped electron's", "reaction": "v_O(0) + v_Ti(-4) → v_O–v_Ti(-2) + 2 e⁻", "binding_eV": {"HSE06": 0.6}}], "between_neutral_defects_in_HSE06": {"binding_eV": {"HSE06": 4.57}, "with_their_carriers_in_the_crystal": []}, "further_apart_in_r2SCAN": {"charge": -2, "about": "Some pairings beyond nearest neighbours, on the nearest pair's kinds of site, each relaxed once at its spin, with no search. A negative energy means that it's bound more strongly.", "pairings": [{"sites_apart_Å": 3.49, "energy_above_the_nearest_pair_eV": {"r2SCAN": 1.25}}, {"sites_apart_Å": 3.56, "energy_above_the_nearest_pair_eV": {"r2SCAN": 1.08}}, {"sites_apart_Å": 4.08, "energy_above_the_nearest_pair_eV": {"r2SCAN": 1.23}}, {"sites_apart_Å": 4.52, "energy_above_the_nearest_pair_eV": {"r2SCAN": 0.83}}, {"sites_apart_Å": 4.57, "energy_above_the_nearest_pair_eV": {"r2SCAN": 1.06}}]}}, "stable_charges_in_HSE06": [2, 1, -2], "charge_transition_levels": [{"transition": "(+2/+1)", "above_valence_band_eV": {"HSE06": 0.26, "r2SCAN": -0.11}, "below_conduction_band_in_HSE06_eV": 3.12}, {"transition": "(+1/-2)", "above_valence_band_eV": {"HSE06": 1.1, "r2SCAN": 0.32, "r2SCAN_in_the_large_cell": 0.32}, "below_conduction_band_in_HSE06_eV": 2.28}], "levels_of_metastable_charges_between": [{"transition": "(+1/0)", "above_valence_band_eV": {"HSE06": 1.59, "r2SCAN": 0.82}, "below_conduction_band_in_HSE06_eV": 1.79}, {"transition": "(0/-1)", "above_valence_band_eV": {"HSE06": 1.29, "r2SCAN": 0.36}, "below_conduction_band_in_HSE06_eV": 2.09}, {"transition": "(-1/-2)", "above_valence_band_eV": {"HSE06": 0.41, "r2SCAN": -0.23}, "below_conduction_band_in_HSE06_eV": 2.97}], "parts_alone": {"v_O": {"stable_charges_in_HSE06": [2, 1, 0], "charge_transition_levels": [{"transition": "(+2/+1)", "above_valence_band_eV": {"HSE06": 3.02}, "below_conduction_band_in_HSE06_eV": 0.37}, {"transition": "(+1/0)", "above_valence_band_eV": {"HSE06": 3.17}, "below_conduction_band_in_HSE06_eV": 0.22}]}, "v_Ti": {"stable_charges_in_HSE06": [0, -4], "charge_transition_levels": [{"transition": "(0/-4)", "above_valence_band_eV": {"HSE06": 1.07, "r2SCAN": 0.31, "r2SCAN_in_the_large_cell": 0.35}, "below_conduction_band_in_HSE06_eV": 2.31}], "levels_of_metastable_charges_between": [{"transition": "(0/-1)", "above_valence_band_eV": {"HSE06": 1.39, "r2SCAN": 0.64, "r2SCAN_in_the_large_cell": 0.67}, "below_conduction_band_in_HSE06_eV": 1.99}, {"transition": "(-1/-2)", "above_valence_band_eV": {"HSE06": 1.24, "r2SCAN": 0.56, "r2SCAN_in_the_large_cell": 0.48}, "below_conduction_band_in_HSE06_eV": 2.15}, {"transition": "(-2/-3)", "above_valence_band_eV": {"HSE06": 1.35, "r2SCAN": 0.38}, "below_conduction_band_in_HSE06_eV": 2.03}, {"transition": "(-3/-4)", "above_valence_band_eV": {"HSE06": 0.32, "r2SCAN": -0.36}, "below_conduction_band_in_HSE06_eV": 3.07}]}}, "states": [{"method": "HSE06", "charge": 2, "stable_for_fermi_levels_eV": [0.0, 0.26], "net_spin_μB": 0, "structure": "One O lies between the sites, with 1 O at 1.22 Å. A 3-fold site of O is empty, 1.69 Å from the O. A 3-fold site of O is empty, 1.69 Å from the O. A 6-fold site of Ti is empty, 1.30 Å from the O.", "energy_eV": {"HSE06": 3075.1}, "of_which_Kumagai_Oba_correction_eV": -0.468, "nearest_atoms": ["O -0.52 -0.32 0.00", "O -0.72 -1.52 0.00", "O 2.18 0.97 0.00", "O 1.66 -1.42 1.63", "O 1.66 -1.42 -1.63", "O -2.27 0.80 0.00", "Ti 0.92 -0.68 3.10", "Ti 0.92 -0.68 -3.10", "Ti -1.71 2.02 -1.49", "Ti -1.71 2.02 1.49", "O -2.36 0.87 -2.89", "O -2.36 0.87 2.89", "O -0.61 2.64 -2.90", "O -0.61 2.64 2.90", "O -0.62 2.62 0.00", "O 2.10 0.90 2.95", "O 2.10 0.90 -2.95"], "next_state_found": {"method": "HSE06", "higher_by_eV": {"HSE06": 0.87}, "net_spin_μB": 0, "structure": "A 6-fold site of Ti is empty. A 3-fold site of O is empty. The two empty sites are 1.98 Å apart. Of the host's other atoms, these have drawn together: O–O from 2.78 to 1.44 Å and O–O from 2.78 to 1.44 Å. Of the host's other atoms, these have drawn apart: O–Ti from 1.95 to 2.87 Å."}}, {"method": "HSE06", "charge": 1, "stable_for_fermi_levels_eV": [0.26, 1.1], "net_spin_μB": 1, "structure": "One O lies between the sites, with 1 O at 1.28 Å and 1 Ti at 2.11 Å. A 6-fold site of Ti is empty, 1.20 Å from the O. A 3-fold site of O is empty, 1.33 Å from the O. A 3-fold site of O is empty, 1.40 Å from the O. Of the host's other atoms, these have drawn apart: Ti–O from 1.95 to 2.94 Å. Its largest moments, in μB, are 0.54 on O and 0.44 on O.", "energy_eV": {"HSE06": 3075.36}, "of_which_Kumagai_Oba_correction_eV": -0.252, "nearest_atoms": ["O 0.18 -0.22 -0.11", "O 1.02 -1.02 0.44", "O -1.52 1.54 1.03", "Ti -0.03 0.03 -2.19", "O 0.91 1.01 2.65", "O -1.00 -0.90 2.65", "Ti -2.56 -2.41 -0.45", "Ti 2.43 2.57 -0.46", "O 1.35 -1.33 -2.03", "O -1.37 1.38 -1.85", "O -1.42 -3.04 -1.89", "O 3.07 1.44 -1.89", "O -3.19 -1.29 -1.89", "O 1.31 3.21 -1.89", "O 3.08 1.45 0.97", "O -1.44 -3.07 0.97", "O 1.32 3.22 0.98", "O -3.21 -1.31 0.98"], "next_state_found": {"method": "HSE06", "higher_by_eV": {"HSE06": 0.04}, "net_spin_μB": 1, "structure": "One O lies between the sites, with 1 O at 1.28 Å and 1 Ti at 2.11 Å. A 3-fold site of O is empty, 1.43 Å from the O. A 3-fold site of O is empty, 1.32 Å from the O. A 6-fold site of Ti is empty, 1.19 Å from the O. Of the host's other atoms, these have drawn apart: Ti–O from 1.95 to 2.91 Å. Its largest moments, in μB, are 0.53 on O and 0.45 on O."}}, {"method": "HSE06", "charge": 0, "stable_for_fermi_levels_eV": null, "net_spin_μB": 0, "structure": "One O lies between the sites, with 1 O at 1.44 Å and 2 Ti at 1.95 to 2.14 Å. A 3-fold site of O is empty, 1.01 Å from the O. A 6-fold site of Ti is empty, 2.83 Å from the O. A 3-fold site of O is empty, 3.77 Å from the O.", "energy_eV": {"HSE06": 3076.954}, "of_which_Kumagai_Oba_correction_eV": 0}, {"method": "HSE06", "charge": -1, "stable_for_fermi_levels_eV": null, "net_spin_μB": 1, "structure": "A 6-fold site of Ti is empty. A 3-fold site of O is empty. The two empty sites are 1.98 Å apart. Its largest moments, in μB, are 0.87 on O.", "energy_eV": {"HSE06": 3078.248}, "of_which_Kumagai_Oba_correction_eV": 0.264}, {"method": "HSE06", "charge": -2, "stable_for_fermi_levels_eV": [1.1, 3.38], "net_spin_μB": 0, "structure": "A 6-fold site of Ti is empty. A 3-fold site of O is empty. The two empty sites are 1.95 Å apart.", "energy_eV": {"HSE06": 3078.657}, "of_which_Kumagai_Oba_correction_eV": 0.498, "nearest_atoms": ["O -1.04 -1.91 -0.73", "O 1.91 1.04 -0.73", "O 1.38 -1.38 0.91", "O 1.41 -1.41 -2.37", "O -0.52 0.52 -2.37", "Ti 0.62 -0.62 2.37", "Ti -2.07 2.07 0.72", "O -2.68 0.92 2.16", "O -0.92 2.68 2.16", "O -2.71 0.94 -0.69", "O -0.94 2.71 -0.69", "O -0.95 -1.79 2.20", "O 1.79 0.96 2.21"], "next_state_found": {"method": "HSE06", "higher_by_eV": {"HSE06": 0.06}, "net_spin_μB": 0, "structure": "A 6-fold site of Ti is empty. A 3-fold site of O is empty. The two empty sites are 1.98 Å apart."}}], "search": {"charges_tried": [-4, -3, -2, -1, 0, 1, 2], "r2SCAN_relaxations_in_the_small_cell": 440, "r2SCAN_relaxations_in_the_main_cell": 37, "HSE06_relaxations": 24}, "host_crystal": {"lattice": "relaxed in r²SCAN", "primitive_cell_Å": ["0.0000 0.0000 2.9535", "4.5969 0.0000 0.0000", "0.0000 4.5969 0.0000"], "atoms_Å": ["Ti 0.0000 0.0000 0.0000", "Ti 2.2985 2.2985 1.4767", "O 1.4004 1.4004 0.0000", "O 3.1965 3.1965 0.0000", "O 0.8980 3.6989 1.4767", "O 3.6989 0.8980 1.4767"], "static_permittivity_in_r2SCAN_xx_yy_zz": ["taken as 300, since a polar vibration is very soft", "taken as 300, since a polar vibration is very soft", "taken as 300, since a polar vibration is very soft"], "supercells": {"small": {"atoms": 78, "nearest_image_Å": 9.7}, "main": {"atoms": 144, "nearest_image_Å": 12.8, "matrix": [[3, 0, 2], [-3, 2, 0], [-3, 0, 2]], "k_point": [0.23, -0.23, 0.25]}, "large": {"atoms": 324, "nearest_image_Å": 16.4}}}, "notes_on_the_results": {"notes_with_values_in_HSE06_unless_they_name_another_method": ["This host has a very soft polar vibration, so its defects' energies depend more than most on the cell and the lattice.", "v_O–v_Ti(+2) has more of the host's atoms off their sites than at -2, so its further carriers may be held by the rearranged host as much as by the defect.", "v_O–v_Ti(+2) wasn't searched in full, and its shape wasn't carried to further charges.", "v_O–v_Ti(+1) has more of the host's atoms off their sites than at -2, so its further carriers may be held by the rearranged host as much as by the defect.", "v_O–v_Ti(0) has more of the host's atoms off their sites than at -2, so its further carriers may be held by the rearranged host as much as by the defect.", "v_Ti(0) has more of the host's atoms off their sites than at -4, so its further carriers may be held by the rearranged host as much as by the defect.", "v_Ti(-1) has more of the host's atoms off their sites than at -4, so its further carriers may be held by the rearranged host as much as by the defect.", "As the cell gives it, v_Ti would also take the charge -5 within 0.3 eV of the conduction band. That isn't counted, as those electrons may be the host's own, and so may those of any level as near to that band.", "v_Ti(+1) has a state in which atoms of the host have joined or left their sites to take the further holes, which isn't counted. It would lie under the less positive charges for a Fermi level below 1.05 eV.", "In HSE06 the host traps a hole by itself, 0.20 eV from the band's edge, so a further one that a defect holds no more than 0.05 eV deeper isn't counted.", "In HSE06 the host traps an electron by itself, 0.10 eV from the band's edge, so a further one that a defect holds no more than 0.05 eV deeper isn't counted."]}, "run_times": ["search of many r²SCAN relaxations, four at a time, in the small cell, 12 runs (76 to 77 atoms): 578 to 2,470 s each on 16 vCPUs (AMD EPYC).", "r²SCAN relaxation, in the main cell, 43 runs: 44 to 379 s each on 8 vCPUs (AMD EPYC, Intel Xeon).", "HSE06 band edges, in the primitive cell (6 atoms): 9 s on 32 vCPUs (AMD EPYC).", "r²SCAN band edges, in the primitive cell, 2 runs (6 atoms): 6 to 11 s each on 32 vCPUs (AMD EPYC).", "HSE06 relaxation, in the main cell, 25 runs: 6 to 34 s each on one H100.", "r²SCAN relaxation, in the large cell: 66 s on 32 vCPUs (AMD EPYC).", "r²SCAN relaxation, in the large cell, 2 runs: 7 to 14 s each on one H100."]}